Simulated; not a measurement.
{"formula": "EuAg2SiSe4", "space_group": "I222", "property": "effective masses", "method": {"name": "r²SCAN+rVV10 without spin–orbit coupling or phonons, as the bare bands' conductivity masses, averaged over each edge's carriers at 300 K", "program": "The DFT code and BoltzTraP2 26.3.1", "known_error": "We have no test on magnets or on bands as narrow as its holes', whose masses depend strongly on the functional, and whose real carriers often hop as small polarons."}, "notes": ["A carrier's mass is the harmonic mean over directions.", "The distance to the next band is the least at one k-point, among the states within 0.1 eV of the edge.", "Spin–orbit coupling on its heavy atoms can change the masses markedly.", "The moments are held in their order, which a real crystal may have lost at 300 K. Another order, even of nearly the same energy, can halve or double a heavy mass.", "Values are capped at 50 mₑ. A heavier mass is only rough, and the interpolation's noise can make it far too light.", "r²SCAN+rVV10 puts europium's filled 4f states too high, so the holes here may be theirs where a real crystal's aren't.", "The remaining notes are on the crystal's structure and ground state.", "r²SCAN can make the volume of a compound of divalent Eu 5% too small.", "r²SCAN puts europium's filled 4f states too high, so the real gap may be much wider than r²SCAN's.", "r²SCAN+rVV10 can choose the wrong magnetic order, or give one to a crystal that really has none."], "caution": "Some of these results are doubtful; see the notes after them.", "values": {"electron_mass_mₑ": 0.23, "electron_masses_by_direction_mₑ": {"along b": 0.15, "along a": 0.27, "along c": 0.4}, "electron_density_of_states_mass_mₑ": 0.24, "effective_density_of_conduction_states_at_300_K_per_cm3": 3e+18, "distance_to_the_next_conduction_band_of_its_spin_eV": 0.26, "hole_mass_mₑ": 46, "hole_masses_by_direction_mₑ": {"along b": 35, "along a": 46, "along c": "over 50"}, "hole_density_of_states_mass_mₑ": 8.2, "effective_density_of_valence_states_at_300_K_per_cm3": 5.8e+20, "distance_to_the_next_valence_band_of_its_spin_eV": 0.0}, "structure": {"cell": {"a": 7.055, "b": 7.094, "c": 7.706}, "sites": [["Ag", "4i", 0, 0, 0.1919], ["Eu", "2b", 0.5, 0, 0], ["Si", "2d", 0, 0.5, 0], ["Se", "8k", 0.1914, 0.3133, 0.1647]], "relaxed_in": "r²SCAN+rVV10", "starting_structure": "a calculated one, made by putting other elements into a structure from the Materials Project or the Crystallography Open Database and relaxing it with the learned potential PET-OMat"}, "ground_state": {"method": "r²SCAN+rVV10", "program": "dft", "energy_above_hull_meV_per_atom": 36, "magnetic_order": "antiferromagnetic", "kind_of_order_is_decided_in_this_method": false}, "notes_on_the_results": {"notes": ["Holes: 35.3 mₑ along b, 46.5 along a and 64 along c, with a harmonic mean of 45.8. Their density-of-states mass, with all bands and valleys, is 8.16 mₑ. At the edge's own wavevector, the next band of its spin lies 0.08 eV lower. Among the states within 0.1 eV of the edge, that vertical distance falls to zero.", "The gap of these bands, 0.40 eV, is well under HSE06's, 0.87, so a light band's mass is probably too light.", "The magnetic cell is twice as large as the crystal's primitive cell. That folds the bands, so the next band can be the same one, brought from another wavevector.", "The remaining notes are on the crystal's structure and ground state.", "The magnetic order is undecided, since the lowest states are too close to rank with confidence."]}, "run_times": {"this_property": ["r²SCAN+rVV10 single point with band energies, 6 runs (16 atoms, 96 k-points, spin-polarised): from 38 s (bands at 35 k-points) to 5.2 min (bands at 320 k-points) on 16 vCPUs (Intel Xeon), summing to 15 min.", "BoltzTraP2, band interpolation and Boltzmann transport (16 atoms, 20 bands, 307 irreducible k-points): 12 s on 4 vCPUs (AMD EPYC).", "Together these used 4.1 vCPU-hours."]}}